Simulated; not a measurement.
{"formula": "TlCoMnSe3", "space_group": "P2_1/m", "property": "relaxed structure and formation energy", "method": {"name": "r²SCAN", "program": "our DFT code", "known_error": "On magnetic metals in our tests, it missed measured formation enthalpies by 0.08 eV per atom and volumes by 2% on average. Its competing phases and elements may have used any of our builds. Put on one zero, their energies agreed within 0.13 meV per atom in nine of ten, but about one magnetic run in fifty ended in another state."}, "notes": ["A learned potential took the relaxation's first steps, and DFT finished it. No distortion of lower symmetry was looked for, except any that an order of spins or orbitals brings, so the crystal may be unstable against one.", "The values with spin–orbit coupling rest on a further run, with no atom moved and the spins started along c. All the others leave it out. In our tests on six compounds, our DFT code and VASP differed by 0.01 eV per atom on average in the coupling's effect on the formation energy.", "The hull is built from a list of measured and predicted phases of these elements, in the same method. Most of those were relaxed by a learned potential and then loosely by DFT, which in a few left the potential's cell as it was.", "In our tests the cohesive energies of 22 transition metals missed by 0.4 eV per atom on average, and a compound carries its elements' errors in proportion.", "Without spin–orbit coupling, which lowers free atoms of Tl, Pb, Bi and Po, the cohesive energy is too high.", "A label such as Se1 counts that element's sites, in the structure's order.", "Our list of phases has no other structure of this formula, so none was compared.", "r²SCAN can give a metal moments that are too large, or that the real one lacks, and can choose the wrong order."], "caution": "Some of these results are doubtful; see the notes after them.", "structure": {"cell": {"a": 7.54, "b": 3.699, "c": 11.284, "beta": 106.19}, "sites": [["Tl", "2e", -0.0141, 0.25, 0.1985], ["Co", "2e", 0.493, 0.25, 0.9013], ["Mn", "2e", 0.5201, 0.25, 0.3748], ["Se", "2e", 0.3054, 0.25, 0.6929], ["Se", "2e", 0.2984, 0.25, 0.0377], ["Se", "2e", 0.6992, 0.25, 0.6107]], "relaxed_in": "r²SCAN", "before_relaxation": {"source": "a calculated one from the Alexandria database", "space_group": "P2_1/m", "cell": {"a": 8.201, "b": 3.646, "c": 9.73, "beta": 111.84}, "sites": [["Tl", "2e", 0.0056, 0.25, 0.2149], ["Co", "2e", 0.4769, 0.25, 0.8972], ["Mn", "2e", 0.5288, 0.25, 0.3291], ["Se", "2e", 0.2572, 0.25, 0.664], ["Se", "2e", 0.3275, 0.25, 0.0642], ["Se", "2e", 0.6597, 0.25, 0.6152]]}}, "values": {"formation_energy_eV_per_atom": -0.532, "energy_above_hull_meV_per_atom": 46, "cohesive_energy_eV_per_atom": 3.47, "band_gap_eV": 0.0, "states_at_fermi_level_per_eV_per_atom": 0.16, "unenhanced_sommerfeld_coefficient_mJ_per_K2_per_mol_of_atoms": 0.37, "density_g_per_cm3": 6.1, "volume_Å3_per_atom": 25.19, "magnetic_order": "antiferromagnetic", "kind_of_order_is_decided_in_this_method": true, "net_moment_μB_per_formula_unit": 0.0, "formation_energy_with_spin_orbit_eV_per_atom": -0.506, "band_gap_with_spin_orbit_eV": 0.0, "states_at_fermi_level_with_spin_orbit_per_eV_per_atom": 0.18, "dimensions_of_bonding": 3, "is_polar": false, "nearest_neighbours_Å": {"Co–Se": 2.38, "Mn–Se": 2.51, "Tl–Se": 3.29}, "neighbours": {"Tl": "7 Se (2 at 3.29, 3 at 3.35 and 2 at 3.45 Å) and 2 Tl at 3.70 Å", "Co": "4 Se (1 at 2.38 and 3 at 2.40 Å) and 2 Co at 2.88 Å [CoSe₄ tetrahedron, angles 101 to 116°]", "Mn": "5 Se (2 at 2.51, 2 at 2.52 and 1 at 2.63 Å) [MnSe₅ square pyramid]", "Se1": "1 Co at 2.38 Å, 2 Mn at 2.51 Å and 2 Tl at 3.35 Å", "Se2": "3 Co at 2.40 Å and 3 Tl (1 at 3.35 and 2 at 3.45 Å)", "Se3": "3 Mn (2 at 2.52 and 1 at 2.63 Å) and 2 Tl at 3.29 Å"}, "shortest_distances_of_other_pairs_Å": {"Mn–Mn": 3.46, "Co–Mn": 3.6, "Tl–Co": 3.93, "Tl–Mn": 3.96}, "lowest_mixture_of_other_formulas": [{"formula": "Tl2Mn3Se4", "space_group": "P2/c", "share_of_atoms": 0.5, "formation_energy_eV_per_atom": -0.798, "structure_is_by_analogy": true}, {"formula": "Co3Se4", "space_group": "Fd-3m", "share_of_atoms": 0.292, "formation_energy_eV_per_atom": -0.339, "structure_is_from": "the Materials Project"}, {"formula": "CoSe2", "space_group": "Pnnm", "share_of_atoms": 0.125, "formation_energy_eV_per_atom": -0.335, "structure_is_from": "the Materials Project"}, {"formula": "Tl2Se", "space_group": "P3", "share_of_atoms": 0.083, "formation_energy_eV_per_atom": -0.45, "structure_is_by_analogy": true}], "energy_above_that_mixture_meV_per_atom": 46}, "notes_on_the_results": {"notes": ["The states at the Fermi level are averaged over about 0.1 eV. Its bands overlap so little that this average may be what gives it most of them, so they and the Sommerfeld coefficient are only rough.", "The crystal's relaxation moved far from the starting structure.", "Through its 7 Se, Tl shares faces with 2 Tl, edges with 2 Tl, 3 Co and 2 Mn, and corners with 5 Co and 6 Mn. Through its 4 Se, Co shares edges with 3 Tl and 2 Co, and corners with 5 Tl, 2 Co (Co–Se–Co 101°) and 2 Mn. Through its 5 Se, Mn shares edges with 2 Tl and 4 Mn, and corners with 6 Tl and 2 Co.", "The formation energy is relative to hcp Tl, ferromagnetic fcc Co (lower in r²SCAN than its usual form), antiferromagnetic δ-Mn (lower in r²SCAN than its usual form) and trigonal Se.", "Any gap is under 0.05 eV, as the valence and conduction bands touch or nearly do.", "With spin–orbit coupling it has no gap, as the valence and conduction bands overlap by at least 0.03 eV. Without it there is none, as they touch.", "Its bands, in r²SCAN, touch or overlap only slightly, and that functional can close a real gap."]}, "run_times": {"relaxation_and_ground_state": ["The learned potential PET-OMat, first guess at the structure, which DFT may not use (12 atoms): 8 s on 4 vCPUs (Intel Xeon).", "Our DFT code, r²SCAN single point (12 atoms, 40 k-points, spin-polarised): 25 s on 4 vCPUs (AMD EPYC).", "Our DFT code, r²SCAN single point, 49 runs (spin-polarised, light settings): from 9 s (12 atoms, 120 k-points) to 53 s (24 atoms, 72 k-points) on 16 vCPUs, summing to 18 min.", "Our DFT code, r²SCAN relaxation, 18 runs (spin-polarised): from 23 s (24 atoms, 72 k-points, 2 steps) to 5.2 min (24 atoms, 75 k-points, 14 steps) on 16 vCPUs, summing to 33 min.", "Our DFT code, r²SCAN single point with band energies, 2 runs (12 atoms, 378 k-points, spin-polarised): 45 s (bands at 36 k-points) and 3.2 min (bands at 234 k-points) on 16 vCPUs.", "Our DFT code, r²SCAN single point with density of states (12 atoms, 70 k-points, 560-point k-mesh for the density of states, spin-polarised): 2.3 min on 16 vCPUs (Intel Xeon).", "Our DFT code, r²SCAN+SOC single point with density of states (12 atoms, 70 k-points, 560-point k-mesh for the density of states): 2.3 min on 16 vCPUs (AMD EPYC).", "Our DFT code, r²SCAN+SOC single point with band energies (12 atoms, 70 k-points, bands at 13 k-points): 93 s on 16 vCPUs (Intel Xeon).", "Together these used 16 vCPU-hours."]}}